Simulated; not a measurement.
{"formula": "RbTl2PaTe4", "space_group": "P2/m", "property": "band gap", "method": {"name": "HSE06, without phonons or spin–orbit coupling, but for the values that name the coupling", "program": "dft", "known_error": "In our three tests on gaps that end in an empty f level, HSE06 without spin–orbit coupling lay 0 to 1.1 eV above the measured optical gap."}, "notes": ["HSE06's band edges were sought on its k-mesh, at points where the ground state's bands lie at or near their edges, and where its own levels pointed to a narrower gap. So a place that symmetry doesn't fix is usually taken from those bands, and is only rough.", "The change that spin–orbit coupling makes to the gap is from HSE06 made self-consistent with it.", "Coordinates of k are in the reciprocal axes of the conventional cell.", "The remaining notes are on the crystal's structure and ground state.", "Few compounds of Pa have been made, so a missing competing phase is likelier than usual.", "The ground state's two gaps alone don't show whether spin–orbit coupling has inverted the bands."], "values": {"band_gap_eV": 0.93, "gap_type": "indirect", "valence_top_at": "zone-boundary point k = (0.5, 0, 0)", "conduction_bottom_at": "near k = (0.33, 0.33, −0.33)", "least_direct_gap_eV": 1.33, "least_direct_gap_at": "zone-boundary point k = (0, 0.5, 0.5)", "band_gap_with_spin_orbit_eV": 0.64, "least_direct_gap_with_spin_orbit_eV": 1.08}, "structure": {"cell": {"a": 8.249, "b": 4.57, "c": 8.447, "beta": 107.63}, "sites": [["Rb", "1a", 0, 0, 0], ["Tl", "1e", 0.5, 0.5, 0], ["Tl", "1g", 0.5, 0, 0.5], ["Pa", "1f", 0, 0.5, 0.5], ["Te", "2m", 0.2185, 0, 0.7054], ["Te", "2n", 0.2293, 0.5, 0.2951]], "relaxed_in": "r²SCAN+rVV10", "starting_structure": "a calculated one from the Alexandria database"}, "ground_state": {"method": "r²SCAN+rVV10", "program": "dft", "energy_above_hull_meV_per_atom": 50, "band_gap_eV": 0.38, "band_gap_with_spin_orbit_eV": 0.16, "magnetic_order": "none"}, "run_times": {"this_property": ["HSE06 single point with band energies, 4 runs (8 atoms): from 43 s (30 k-points, bands at 1 k-point) to 3.7 min (54 k-points, bands at 9 k-points) on 16 vCPUs, summing to 9.3 min.", "HSE06 single point, 3 runs (8 atoms): from 30 s (12 k-points) to 2.2 min (54 k-points) on 16 vCPUs (Intel Xeon), summing to 3.7 min.", "HSE06+SOC single point with band energies (8 atoms, 30 k-points, bands at 3 k-points): 9.2 min on 32 vCPUs (Intel Xeon).", "Together these used 8.3 vCPU-hours."]}}